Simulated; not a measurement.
{"formula": "CrS6F2", "space_group": "C2/m", "property": "electric field gradients and quadrupole couplings", "method": {"name": "r²SCAN+rVV10", "program": "dft", "known_error": "In our tests on 74 crystals, none a known magnet or with a U, 83 quadrupole couplings lay typically 10% from the measured ones, but small ones can be far off, and in four salts with nearly degenerate d orbitals Fe's Mössbauer splittings were mostly 1.6 to 3 times too large."}, "notes": ["The gradients are for atoms at rest. Vzz is the tensor's principal value of largest size. A coupling is the size of eQVzz/h, for the isotope's tabulated quadrupole moment Q (Stone, IAEA, INDC(NDS)-0833, 2021). A site's number counts its element's sites in the structure's order.", "The gradients are those of the magnetic state, whose order, uneven filling of the orbitals or slight distortion can give a site a gradient or an asymmetry that the structure's symmetry forbids. Where it makes a site's atoms differ, the largest is given. An NQR line leaves out the hyperfine field of that order, which would split it.", "The remaining notes are on the crystal's structure and ground state.", "Without a U, the gap in r²SCAN+rVV10 of a compound with moments on an open d shell can be several times too narrow.", "r²SCAN+rVV10 can choose the wrong magnetic order, or give one to a crystal that really has none."], "caution": "Some of these results are doubtful; see the notes after them.", "structure": {"cell": {"a": 9.183, "b": 10.55, "c": 3.444, "beta": 87.29}, "sites": [["Cr", "2a", 0, 0, 0], ["S", "4i", 0.2965, 0, 0.8929], ["S", "8j", 0.1022, 0.3439, 0.8658], ["F", "4h", 0, 0.1114, 0.5]], "relaxed_in": "r²SCAN+rVV10", "starting_structure": "a calculated one from the Alexandria database"}, "values": {"sites": {"Cr": {"Vzz_1e21_V_per_m2": 8.72, "asymmetry": 0.81, "isotope": "53Cr", "quadrupole_coupling_size_MHz": 31.6, "highest_NQR_line_MHz": 17.5}, "S1": {"Vzz_1e21_V_per_m2": -26.8, "asymmetry": 0.41, "Vzz_axis": "at 85° to its shortest bond (to S)", "isotope": "33S", "quadrupole_coupling_size_MHz": 44.9, "highest_NQR_line_MHz": 23.1}, "S2": {"Vzz_1e21_V_per_m2": -29.1, "asymmetry": 0.42, "Vzz_axis": "at 86° to its shortest bond (to S)", "isotope": "33S", "quadrupole_coupling_size_MHz": 48.8, "highest_NQR_line_MHz": 25.1}, "F": {"Vzz_1e21_V_per_m2": 9.23, "asymmetry": 0.27}}}, "ground_state": {"method": "r²SCAN+rVV10", "program": "dft", "energy_above_hull_meV_per_atom": 314, "magnetic_order": "antiferromagnetic"}, "notes_on_the_results": {"notes": ["By Löwdin's projections, S1's p orbital along the axis of Vzz holds 1.83 electrons, and the two across it 1.15 each on average; S2's p orbital along the axis of Vzz holds 1.83 electrons, and the two across it 1.11 each on average. These counts move charge from anions to cations, so they compare only between sites with like neighbours, and to about 0.03 electron. In our tests such counts followed large changes of a gradient, but not always those of about 10%.", "Where the asymmetry is near 1, Vzz's sign and axis say little."]}, "run_times": {"this_property": ["r²SCAN+rVV10 single point with electric field gradients (18 atoms, 120 k-points, spin-polarised): 21 s on 16 vCPUs (AMD EPYC).", "r²SCAN+rVV10 single point (18 atoms, 120 k-points, spin-polarised): 26 s on 16 vCPUs (AMD EPYC).", "Together these used 13 vCPU-minutes."]}}